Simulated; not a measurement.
{"formula": "Cd2GeO4", "space_group": "Pnma", "property": "relaxed structure and ground state", "method": {"name": "r²SCAN+D3", "program": "dft", "in_general": "The crystal is relaxed with density functional theory in a plane-wave PAW code, using r²SCAN+D3, with spin. That is r²SCAN, a meta-GGA functional, with the D3(BJ) correction for dispersion forces. DFT starts from a learned potential's guess (PET-MAD or PET-OMat) where that lies near the starting structure, and from the starting structure too where the guess goes far. A few collinear magnetic orders are tried wherever a moment survives, and the relaxation keeps the starting symmetry unless such an order lowers it. All this is at 0 K, for perfectly ordered crystals, without zero-point energy, spin–orbit coupling or a Hubbard U. D3 adds an attraction between pairs of atoms, whose strength goes by their elements and their numbers of neighbours. It is used with Becke–Johnson damping and without its three-body term. D4 has one, but its pair terms differ too, since they depend on charges and have other fitted numbers. In the binding between layers, chains or molecules, that difference outweighed the triples in about half of 38 crystals that we compared. For some elements the pairs' strength can change abruptly with the number of neighbours, which put steps of up to 75 meV per atom in the energies of their measured crystals as we scaled the cells. Such steps turned up with Cr, Mn, Fe, Co, Ni, Ge, Mo, Tc, Ru, Pd, In, Sn, W, Re, Tl and Pb, though seldom with some of them."}, "notes": ["The dispersion term of r²SCAN+D3 can change abruptly with an atom's number of neighbours. As we scaled measured crystals' cells, this put steps of up to 5 meV per atom in the energies of some with Ge. We didn't check this crystal or its elements' references for such a step. One could make its cell and energy wrong."], "values": {"volume_Å3_per_atom": 13.6, "density_g_per_cm3": 6.3, "formation_energy_eV_per_atom": -1.59, "band_gap_eV": 1.78, "least_direct_gap_eV": 1.78, "magnetic_order": "none"}, "structure": {"cell": {"a": 11.119, "b": 6.575, "c": 5.21}, "sites": [["Cd", "4a", 0, 0, 0], ["Cd", "4c", 0.2197, 0.25, 0.4876], ["Ge", "4c", 0.4014, 0.25, 0.9329], ["O", "4c", 0.0474, 0.25, 0.7107], ["O", "4c", 0.4039, 0.25, 0.2668], ["O", "8d", 0.1658, 0.5387, 0.2794]], "relaxed_in": "r²SCAN+D3", "starting_structure": "a measured one from the Crystallography Open Database", "before_relaxation": {"space_group": "Pnma", "cell": {"a": 11.12, "b": 6.57, "c": 5.19}, "sites": [["Cd", "4a", 0, 0, 0], ["Cd", "4c", 0.221, 0.25, 0.478], ["Ge", "4c", 0.4, 0.25, 0.93], ["O", "4c", 0.041, 0.25, 0.706], ["O", "4c", 0.4, 0.25, 0.254], ["O", "8d", 0.164, 0.528, 0.276]]}}, "measured": ["Measured at an unlisted temperature: a = 11.120 Å, b = 6.570 Å and c = 5.190 Å (Kristallografiya 17, 217, 1972; COD 1525661). The relaxed volume is 0.5% larger. In the measured cell, the relaxed fractional coordinates put every atom within 0.08 Å of its measured place."], "notes_on_the_results": {"notes": ["Relaxed Cd₂GeO₄: space group Pnma, 28 atoms in the primitive cell, 13.60 Å³ per atom, 6.30 g/cm³", "Neighbours: Cd1 has 6 O (2 at 2.29, 2 at 2.31 and 2 at 2.36 Å) [CdO₆ octahedron, angles 72 to 108°]. Cd2 has 6 O at 2.24 to 2.42 Å [CdO₆ octahedron, angles 70 to 114°]. Ge has 4 O (1 at 1.74, 2 at 1.77 and 1 at 1.79 Å) [GeO₄ tetrahedron, angles 101 to 117°]. O1 has 1 Ge at 1.79 Å and 3 Cd (1 at 2.24 and 2 at 2.29 Å). O2 has 1 Ge at 1.74 Å and 3 Cd (2 at 2.31 and 1 at 2.35 Å). O3 has 1 Ge at 1.77 Å and 3 Cd (1 at 2.27, 1 at 2.36 and 1 at 2.42 Å). The shortest Cd–Ge distance is 3.00 Å and Cd–Cd 3.29 Å.", "Formation energy: −1.590 eV per atom, from hcp Cd (space group P6_3/mmc), Ge (space group Fd-3m) and O₂ molecules.", "Magnetism: no moments survive from a start with parallel spins.", "Band gap (r²SCAN+D3): 1.78 eV, direct, at Γ."]}, "run_times": {"this_calculation": ["The learned potential PET-MAD, first guess at the structure, which DFT may not use (28 atoms): 11 s on 4 vCPUs (AMD EPYC).", "r²SCAN+D3 single point (28 atoms, 24 k-points, spin-polarised): 42 s on 4 vCPUs (Intel Xeon).", "r²SCAN+D3 single point (28 atoms, 108 k-points): 18 s on 16 vCPUs (Intel Xeon).", "r²SCAN+D3 relaxation (28 atoms, 24 k-points, 6 steps): 11 s on 16 vCPUs (Intel Xeon).", "r²SCAN+D3 single point with band energies (28 atoms, 24 k-points, bands at 54 k-points): 9 s on 16 vCPUs (AMD EPYC).", "r²SCAN+D3 single point with band energies (28 atoms, 24 k-points, bands at 4 k-points): 19 s on 4 vCPUs (Intel Xeon).", "s-dftd3, D3 dispersion energies at several volumes (28 atoms): 2 s on 4 vCPUs (AMD EPYC).", "Together these used 15 vCPU-minutes."]}}